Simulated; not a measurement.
{"fragment": "CCHCHCHC", "formula": "C5H3", "face": "CsCl-type RuSi(110)", "about": "Part of a network of reactions for the thermal atomic layer deposition of RuSi on itself. The slab was cut from the crystal at rev-vdW-DF2's lattice (a = 2.931 Å), and is 6.3 Å thick, with its lowest 50% of atoms held and Ru and Si outermost. In rev-vdW-DF2 it had the lowest surface energy of 8 endings of 5 low-index faces that aren't polar, each in its smallest cell, at chemical potentials midway between those of the film's equilibria with its two neighbouring solids. In rev-vdW-DF2's tests of this slab with Cl, CO and an adatom, a finer k-mesh than the energies' moved an energy of adsorption by up to 0.03 eV (1.5%), a wider cell (where the site was the same) by 0.02 eV (1.1%), and more held layers by 0.04 eV (2.2%), where the percentages are of those energies' mean size. The film is taken to be this form of the crystal, though it may grow in another, or be amorphous.", "method": "Plane-wave PAW DFT. rev-vdW-DF2 made the structures and vibrations, from starts that learned potentials proposed, and r²SCAN+rVV10, optB88-vdW and RPBE are single points on those structures. optB88-vdW is close kin to rev-vdW-DF2, so their agreement shows little, and RPBE has no dispersion, so it binds large fragments too weakly. A star marks what is adsorbed. Each fragment is alone in its cell on a clean face, where a film that grows is crowded and rough. Energies are electronic, with no zero-point energy unless they say so. The slab is Ru32Si32, with its lowest 32 atoms held, in a cell of 0.97 nm² by 22.5 Å, with a dipole correction. Its k-mesh is 2×2 shifted for structures and 3×3 for energies, which are extrapolated from a Gaussian smearing of 0.2 eV. Each energy had a search for lower electronic states. rev-vdW-DF2's also tested for a magnet, and the other methods have spin only where it found one. Free molecules and solids were relaxed in rev-vdW-DF2 too, in cells and meshes of their own, and each method has one cutoff for them and the slab. Atoms count as bonded within 1.22 times the sum of their covalent radii plus 0.1 Å, and hollows of different stacking aren't told apart. Wavenumbers are with the slab held still, so by the reduced mass the stretch of a bond to one of its atoms is too low, by up to about half where that atom is much the lighter.", "search": "The learned potential PET-MAD relaxed 112 starts, which were made by docking it at random sites. It then tried 96 changes to the lowest. Another learned potential relaxed 144 more starts. DFT relaxed 5 of the proposed structures.", "known_errors": ["Against 9 binding energies of H, O and small molecules on Ru, Rh and Ir, derived from measurements, the mean absolute error was 0.33 eV (29% of the mean size) in rev-vdW-DF2, 0.49 (43%) in r²SCAN+rVV10, 0.33 (29%) in optB88-vdW and 0.29 (25%) in RPBE. In rev-vdW-DF2, all of them were too strong. RPBE's error is mostly that of NH₃ and two alkanes, which it binds too weakly or not at all. In rev-vdW-DF2, 7 differences between them of over 0.2 eV (0.61 on average) were 25% off, and 100% had the right sign. So rev-vdW-DF2 missed our pass mark (0.2 eV and 25%, with differences under 50% off and 85% right in sign). Trends between faces are barely tested. No measured case had a halogen, a precursor or a large ligand, or was on Mo or a compound.", "A random 75 early fragments were searched again, about three times as hard and from another seed. In rev-vdW-DF2 that found a state over 0.1 eV lower (3% of a mean formation energy) in 6 of them, by at most 0.8 eV. The larger ones among them had had about 50 to 65 starts on PET-MAD, where later ones have 112."], "first_starts_that_became_something_else_on_PET-MAD": {"cyclo[CCCHCHCH]*": 9, "cyclo[CCH(CHC)CH]*": 4}, "formation_energy_eV": {"reaction": "5 CH4(g) → CCHCHCHC* + 8.5 H2(g)", "rev-vdW-DF2": 6.49, "r²SCAN+rVV10": 7.29, "optB88-vdW": 6.52, "RPBE": 8.25, "range": "1.76 eV, 25% of their mean size (0.80 eV without RPBE)", "signs": "agree"}, "in_rev-vdW-DF2": {"bonded": "C to 2 Ru and 1 Si (×2); C to 1 Ru", "bonds_to_the_slab_Å": {"C1–Si(s)": [1.84], "C1–Ru(s)": [2.09, 2.13], "C2–Ru(s)": [2.3], "C8–Si(s)": [1.84], "C8–Ru(s)": [2.08, 2.11]}, "own_bonds_Å": {"C1–C2": 1.43, "C2–H3": 1.1, "C2–C4": 1.47, "C4–H5": 1.09, "C4–C6": 1.35, "C6–H7": 1.1, "C6–C8": 1.45}, "bader_charge_e": -2.03, "bader_charges_e": {"C1": -1.04, "C2": -0.06, "H3": 0.03, "C4": -0.01, "H5": 0.04, "C6": -0.0, "H7": 0.04, "C8": -1.03}, "work_function_eV": {"clean": 5.14, "with_it": 4.68}, "d_band_centre_of_the_bonded_atoms_when_clean_eV": -1.33, "largest_move_of_a_slab_atom_Å": 0.29, "wavenumbers_cm-1": "137 205 274 333 367 443 460 500 561 637 714 785 884 902 969 1092 1135 1220 1325 1348 1543 2994 3038 3064", "poses_and_their_eV_above_it_on_the_structures_mesh": [["C to 2 Ru and 1 Si (×2); C to 1 Ru", 0.0], ["C to 2 Ru and 1 Si (×2)", 0.1], ["C to 1 Ru and 2 Si; C to 1 Ru; C to 2 Ru and 1 Si", 0.11], ["C to 2 Ru and 2 Si (×2)", 0.44]], "structure_Å": "C1 0.00 0.00 1.14; C2 0.27 -0.98 2.14; H3 1.29 -0.99 2.53; C4 -0.76 -1.54 3.02; H5 -0.68 -1.37 4.10; C6 -1.80 -2.21 2.48; H7 -2.66 -2.54 3.07; C8 -1.80 -2.41 1.05; Si(s) -1.31 0.79 0.12; Ru(s) -0.05 -1.81 0.02; Ru(s) 1.55 0.60 -0.13; Si(s) -3.00 -1.57 -0.06; Ru(s) -1.82 -4.15 -0.11"}, "run_times": ["a search for a fragment's poses with the learned potential PET-MAD (72 atoms): 291 s on 16 vCPUs (AMD EPYC).", "relaxations with a learned potential, and not DFT (72 atoms): 18 s on one shared H100.", "rev-vdW-DF2 relaxation of a slab, 6 runs (64 to 72 atoms): 22 to 71 s each on 16 vCPUs (AMD EPYC).", "rev-vdW-DF2 single point on a slab, with a search for lower electronic states, 3 runs (64 to 72 atoms): 13 to 192 s each on 16 vCPUs (AMD EPYC).", "r²SCAN+rVV10 single point on a slab, with a search for lower electronic states, 2 runs (64 to 72 atoms): 57 to 87 s each on 16 vCPUs (AMD EPYC).", "optB88-vdW single point on a slab, with a search for lower electronic states, 2 runs (64 to 72 atoms): 25 to 33 s each on 16 vCPUs (AMD EPYC).", "RPBE single point on a slab, with a search for lower electronic states, 2 runs (64 to 72 atoms): 15 to 22 s each on 16 vCPUs (AMD EPYC).", "rev-vdW-DF2 force constants of an adsorbate by finite differences in the DFT code, 2 runs (72 atoms): 204 to 225 s each on 16 vCPUs (AMD EPYC)."]}